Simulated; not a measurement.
{"step": "Ru(cymene)(chd)* + O* → Ru(chd)* + cyclo[C(CH(CH3)2)CHCHC(CH3)(O)CHCH]*", "abbreviations": {"cymene": "p-cymene, C10H14", "chd": "1,3-cyclohexadiene, C6H8"}, "face": "Ru(10-15)", "about": "Part of a network of reactions for the thermal atomic layer deposition of Ru on itself. The slab was cut from the crystal at rev-vdW-DF2's lattice (a = 2.711, c = 4.276 Å), and is 7.2 Å thick, with its lowest 50% of atoms held. It has narrow (0001) terraces, between steps of both close-packed sorts. In rev-vdW-DF2's tests of this slab with Cl, CO and an adatom, a finer k-mesh than the energies' moved an energy of adsorption by up to 0.01 eV (0.6%), a wider cell (where the site was the same) by 0.01 eV (0.6%), and more held layers by 0.13 eV (7.0%), where the percentages are of those energies' mean size.", "method": "Plane-wave PAW DFT in our DFT code. rev-vdW-DF2 made the structures and vibrations, from starts that learned potentials proposed, and r²SCAN+rVV10, optB88-vdW and RPBE are single points on those structures. optB88-vdW is close kin to rev-vdW-DF2, so their agreement shows little, and RPBE has no dispersion, so it binds large fragments too weakly. A star marks what is adsorbed. Each fragment is alone in its cell on a clean face, where a film that grows is crowded and rough. Energies are electronic, with no zero-point energy unless they say so. The slab is Ru100, with its lowest 50 atoms held, in a cell of 1.69 nm² by 25 Å, with a dipole correction. Its k-mesh is 2×2 shifted for structures and 2×2 shifted for energies, which are extrapolated from a Gaussian smearing of 0.2 eV. Each energy had a search for lower electronic states. rev-vdW-DF2's also tested for a magnet, and the other methods have spin only where it found one. Wavenumbers are with the slab held still, so by the reduced mass the stretch of a bond to one of its atoms is too low, by up to about half where that atom is much the lighter. Reactants and products are each at their lowest found, and apart, from runs that aren't among those timed here. For a metal complex that any cycle doses, a whole silane, H2, O2, O3 and N2O, that is only among the forms in which it lands from the gas. Atoms count as bonded within 1.22 times the sum of their covalent radii plus 0.1 Å, and hollows of different stacking aren't told apart.", "search": "The learned potential PET-MAD began 32 scans, and refined the lowest, which it also tried at 24 other places. Another learned potential climbed from 32 copies of the lowest tops. A second search began from a low pose of Ru(cymene)(chd)* that DFT had relaxed. DFT tried 2 of the lowest paths, and a lower one may exist. Moves between sites and conformers are taken to be faster than the step. One calculator jumped between all these structures, which is the likely cause of any warning on its trajectory's energy.", "known_errors": ["Against 15 barriers of small molecules on Ru, Rh, Ir and NiAl, derived from measurements (three are those of functionals that match molecular beams, one of them RPBE), the mean absolute error was 0.41 eV (46% of the mean size) in rev-vdW-DF2, 0.50 (55%) in r²SCAN+rVV10, 0.35 (39%) in optB88-vdW and 0.16 (18%) in RPBE. On average rev-vdW-DF2 put the 7 from the gas 0.56 eV (77%) too low, the 5 splittings on the surface 0.29 eV (31%) too low and the 3 recombinations 0.28 eV (22%) too high. In rev-vdW-DF2, 29 differences between them of over 0.2 eV (0.87 on average) were 58% off, and 86% had the right sign. So rev-vdW-DF2 missed our pass mark (0.2 eV and 25%, with differences under 50% off and 85% right in sign). RPBE met it. Trends between faces are barely tested. No measured case had a halogen, a precursor or a large ligand, or was on Mo or a silicide.", "In all 26 whole reactions that were checked against tabulated enthalpies (of metal halides, carbonyls and RuO₄), all four methods put the way from the gaseous precursor to the film too far uphill, by a mean 1.6 to 1.9 eV a molecule (47% to 57% of the mean size). Their spread doesn't show this error, and how it's shared among the steps is unknown.", "A random 162 steps were searched again on PET-MAD alone, about three times as hard and from another seed. In rev-vdW-DF2 its top was over 0.1 eV lower (about 14% of a typical barrier) in 24, and that much higher in 11. Only 10 of the lower ones were converged saddles that lead to the products, and those were at most 0.5 eV lower.", "As a test of the program alone, VASP made r²SCAN+rVV10 single points on the same structures for 1099 steps of smaller fragments without spin. Its barriers differed from our DFT code's by a mean 0.004 eV (0.6% of their mean size), and by at most 0.03."], "outcome": "The top is a saddle that was converged on DFT's forces, with a negative curvature along its mode. DFT relaxations from its two sides gave the structures before and after it. Those could stop at 0.05 eV/Å, so either may be a shelf and no true minimum.", "top_above_the_reactants_eV": {"r²SCAN+rVV10": 3.1, "optB88-vdW": 2.87, "RPBE": 3.2}, "reaction_energy_eV": {"rev-vdW-DF2": 0.77, "r²SCAN+rVV10": 0.75, "optB88-vdW": 0.81, "RPBE": 0.71, "range": "0.10 eV, 13% of their mean size (0.06 eV without RPBE)", "signs": "agree"}, "rates": {"about": "By transition-state theory, at kT/h over the highest in free energy of the top and the two sides, with no tunnelling, diffusion or count of equivalent paths. Where two fragments meet, a constant is per site, and is to be multiplied by both coverages. The adsorbate's atoms vibrate harmonically on a rigid slab, with imaginary modes and those under 50 cm⁻¹ raised to that, which understates the entropy of what is loosely bound.", "°C": [200, 300, 400], "forward": {"rev-vdW-DF2_zero_point_change_to_the_top_eV": -0.07, "rev-vdW-DF2_prefactor_over_the_top_at_300_°C_per_s": "3.8e+12", "log10_rate_constant_per_s": {"rev-vdW-DF2": [-17.6, -12.3, -8.6], "r²SCAN+rVV10": [-19.7, -14.1, -10.1], "optB88-vdW": [-17.3, -12.0, -8.3], "RPBE": [-20.8, -14.9, -10.8], "range": [3.5, 2.5], "range_without_RPBE": [2.4, 2.1, 1.8]}}, "backward": {"rev-vdW-DF2_zero_point_change_to_the_top_eV": -0.11, "rev-vdW-DF2_prefactor_over_the_top_at_300_°C_per_s": "5.3e+12", "log10_rate_constant_per_s": {"rev-vdW-DF2": [-8.9, -5.1, -2.4], "r²SCAN+rVV10": [-11.2, -7.0, -4.0], "optB88-vdW": [-8.1, -4.4, -1.8], "RPBE": [-12.7, -8.2, -5.0], "range": [4.6, 3.8, 3.2], "range_without_RPBE": [3.1, 2.6, 2.2]}}}, "in_rev-vdW-DF2": {"apart": {"Ru(cymene)(chd)*": "Ru to 5 Ru; C to 1 Ru (×8); C to 2 Ru", "O*": "O to 2 Ru", "Ru(chd)*": "Ru to 5 Ru; C to 1 Ru; C to 2 Ru", "cyclo[C(CH(CH3)2)CHCHC(CH3)(O)CHCH]*": "C to 1 Ru (×5); O to 2 Ru"}, "along_the_path": {"before": {"eV_against_the_top_on_the_structures_mesh": -2.02, "parting_Ru1–C24_Å": 2.25, "forming_C6–O40_Å": 3.68, "bonded": "Ru to 5 Ru; C to 1 Ru (×7); C to 2 Ru; O to 3 Ru"}, "top": {"eV_against_the_top_on_the_structures_mesh": 0.0, "parting_Ru1–C24_Å": 3.76, "forming_C6–O40_Å": 1.91, "bonded": "Ru to 5 Ru; C to 1 Ru (×6); C to 2 Ru; H to 1 Ru; O to 3 Ru"}, "after": {"eV_against_the_top_on_the_structures_mesh": -1.06, "parting_Ru1–C24_Å": 3.3, "forming_C6–O40_Å": 1.44, "bonded": "Ru to 5 Ru; C to 1 Ru (×7); C to 3 Ru; H to 1 Ru; O to 1 Ru"}}, "at_the_top": {"bonds_to_the_slab_Å": {"Ru1–Ru(s)": [2.52, 2.55, 2.56, 2.58, 2.63], "C7–Ru(s)": [2.21], "C9–Ru(s)": [2.19], "C11–Ru(s)": [2.32], "C22–Ru(s)": [2.22], "C24–Ru(s)": [2.23], "C28–Ru(s)": [2.27, 2.41], "H29–Ru(s)": [1.96], "C30–Ru(s)": [2.13], "O40–Ru(s)": [2.0, 2.15, 2.15]}, "own_bonds_Å": {"C2–C6": 1.5, "C6–C7": 1.46, "C7–C9": 1.47, "C9–C11": 1.43, "C11–C12": 1.54, "C12–C14": 1.53, "C12–C18": 1.54, "C11–C22": 1.47, "C6–C24": 1.46, "C22–C24": 1.45, "Ru1–C26": 2.25, "C26–C28": 1.47, "C28–H29": 1.15, "C28–C30": 1.48, "C30–C32": 1.52, "C32–C35": 1.54, "Ru1–C38": 2.15, "C26–C38": 1.43, "C35–C38": 1.51}, "bader_charge_e": -1.44, "bader_charges_e": {"Ru1": 0.15, "C2": 0.05, "C6": 0.14, "C7": -0.11, "C9": -0.11, "C11": -0.09, "C12": 0.07, "C14": -0.0, "C18": 0.02, "C22": -0.13, "C24": -0.12, "C26": -0.12, "C28": -0.18, "C30": -0.14, "C32": 0.04, "C35": 0.05, "C38": -0.14, "O40": -0.86}, "work_function_eV": {"clean": 4.87, "with_it": 3.85}, "d_band_centre_of_the_bonded_atoms_when_clean_eV": -1.45, "largest_move_of_a_slab_atom_Å": 0.22, "wavenumbers_cm-1": "321i 54 63 75 93 97 111 124 127 143 163 170 183 204 208 215 232 235 245 268 271 291 292 316 360 363 382 385 410 434 451 467 484 509 522 536 537 550 622 665 666 735 744 786 790 821 825 834 839 851 859 872 882 896 921 935 936 951 979 985 1000 1007 1021 1049 1071 1079 1093 1103 1124 1147 1149 1172 1193 1212 1219 1261 1266 1268 1272 1285 1292 1306 1319 1337 1345 1347 1352 1359 1370 1391 1392 1394 1418 1419 1425 1426 1440 1445 2417 2559 2715 2781 2808 2821 2877 2906 2916 2928 2946 2950 2973 2978 2989 2992 3005 3010 3024 3027 3030 3057", "structure_Å": "Ru1 0.00 0.00 0.62; C2 5.67 -0.99 3.14; H3 6.72 -1.16 2.89; H4 5.21 -1.94 3.45; H5 5.62 -0.28 3.99; C6 4.93 -0.39 1.98; C7 5.57 0.67 1.21; H8 6.66 0.75 1.39; C9 4.89 1.98 1.12; H10 5.56 2.86 1.24; C11 3.54 2.16 1.55; C12 3.19 3.47 2.27; H13 3.39 4.30 1.56; C14 1.73 3.57 2.72; H15 1.51 4.60 3.04; H16 1.51 2.90 3.57; H17 1.01 3.33 1.91; C18 4.10 3.66 3.49; H19 3.84 4.59 4.02; H20 3.99 2.82 4.20; H21 5.16 3.72 3.20; C22 2.80 0.93 1.88; H23 1.90 1.05 2.49; C24 3.47 -0.35 2.01; H25 2.99 -1.10 2.65; C26 -1.80 -0.20 1.96; H27 -2.19 0.82 2.01; C28 -2.73 -1.25 1.54; H29 -3.80 -0.90 1.79; C30 -2.49 -2.67 1.87; H31 -3.22 -3.09 2.59; C32 -1.04 -3.00 2.21; H33 -0.97 -4.00 2.66; H34 -0.40 -3.06 1.28; C35 -0.36 -1.95 3.10; H36 -0.77 -2.04 4.13; H37 0.72 -2.18 3.18; C38 -0.58 -0.53 2.62; H39 -0.15 0.25 3.27; O40 5.33 -1.85 0.80; Ru(s) -0.77 1.18 -1.51; Ru(s) 0.60 -1.29 -1.45; Ru(s) -2.05 -1.08 -0.62; Ru(s) 1.17 2.14 -0.13; Ru(s) 2.50 -0.24 0.01; Ru(s) 5.17 -0.34 -0.72; Ru(s) 3.76 2.08 -0.76; Ru(s) -4.56 -0.94 -0.01; Ru(s) -3.26 -3.37 0.01; Ru(s) 6.34 -2.74 -0.87; Ru(s) 3.80 -2.60 -0.23"}}, "notes": ["Whatever has over nine atoms other than H is in a wider cell than the rest. Each energy is taken against its own cell's clean slab."], "doubts": ["Some of these results are doubtful; see the notes after them."], "notes_on_the_results": {"doubts": ["Ru(cymene)(chd)* has a ring that lies on the slab, and holds its Ru by only one carbon, so it's well on the way to splitting."]}, "run_times": ["a search for a fragment's poses with the learned potential PET-MAD (139 atoms): 2,611 s on 16 vCPUs (AMD EPYC).", "a search for a step's saddles with the learned potential PET-MAD, 2 runs (140 atoms): 3,310 to 4,392 s each on 16 vCPUs (AMD EPYC).", "rev-vdW-DF2 search for a saddle and its ends in our DFT code, with the learned potential PET-MAD choosing the steps, 3 runs (140 atoms): 1,253 to 4,961 s each on 16 vCPUs (AMD EPYC, Intel Xeon).", "rev-vdW-DF2 relaxation of a slab in our DFT code (100 atoms): 60 s on 16 vCPUs (AMD EPYC).", "rev-vdW-DF2 single point on a slab in our DFT code, with a search for lower electronic states, 3 runs (100 to 140 atoms): 44 to 2,319 s each on 16 vCPUs (AMD EPYC, Intel Xeon).", "r²SCAN+rVV10 single point on a slab in our DFT code, with a search for lower electronic states, 2 runs (100 to 140 atoms): 226 to 351 s each on 16 vCPUs (AMD EPYC).", "optB88-vdW single point on a slab in our DFT code, with a search for lower electronic states, 2 runs (100 to 140 atoms): 54 to 196 s each on 16 vCPUs (AMD EPYC, Intel Xeon).", "RPBE single point on a slab in our DFT code, with a search for lower electronic states, 2 runs (100 to 140 atoms): 59 to 210 s each on 16 vCPUs (Intel Xeon).", "searches for saddles and their ends with a learned potential, and not DFT (140 atoms): 16 s on one shared H100.", "rev-vdW-DF2 force constants of an adsorbate by finite differences in our DFT code, 7 runs (140 atoms): 960 to 4,647 s each on 16 vCPUs (AMD EPYC, Intel Xeon)."]}